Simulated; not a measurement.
{"material": "amorphous SiO₂/largely crystalline HfO₂ with an oxide layer of 75% Ti and 25% Ho", "family": "dipole layers between amorphous silica and largely crystalline hafnia", "design": {"dopant": "Ho", "codopant": "Ti", "share": 75}, "added_cations_1e14_per_cm2": {"Ho": 1.81, "Ti": 5.44}, "method": "Learned potentials made this structure. NEP89 quenched the two films, and PET-MAD relaxed them, and then, with every mass set to 25 u, melted the middle of the stack at 5000 K, held it at 3200 K for 4.5 ps, cooled it to 1400 K in 9 ps and then to 100 K, and relaxed it. r²SCAN in our DFT code at 500 eV (PAW, Γ point, dipole correction) then relaxed it for up to 12 steps, towards 0.12 eV/Å. Atoms tagged 0 stayed where the potentials put them, and those tagged 2 moved as one body. The undoped stacks' and crystalline oxides' values were calculated beforehand in our DFT code, with the same PAW files. A threshold shift is the vacuum step of a blank, which is the same stack with a layer of HfO₂, less this stack's. The learned potential is poor for open 4f shells, so it melted Y in place of Ho, and only the DFT relaxation tells the two apart. There Ho is trivalent, with its 4f electrons held in the core, so their levels are left out of the gap.", "check_against_measurements": "This method missed its check: for six elements, differences between mean shifts were 0.32 V off, where 0.25 was allowed and predicting no change gives 0.44. That supports a large change's direction, and not its size. The other quantities are unchecked. No measured shift was compared for Ho. Measured with Ti alone, in other stacks: about +0.25 V for 1 nm of its oxide (Maeng et al., Applied Physics Letters 96, 082905, 2010).", "limits": "There is no silicon channel, gate metal or fixed charge, and the layer was put at the interface by hand. The potentials have no explicit long-range electrostatics. PET-MAD's energies favour large dipoles more than r²SCAN's do, so it probably exaggerates differences between layers. The slab's free faces can set its gap. The melt's height is fixed by an assumed volume for each oxide, which the added thickness mostly repeats.", "note": "This is one small glass. Its step scatters from glass to glass by 0.6 to 1.2 V, depending on the layer, so only the mean of many is a prediction. A state's shares are as our DFT code divides it among the atoms, and another division would give other shares.", "caution": "Some of these results are doubtful; see the notes after them.", "zero_of_the_shifts": "The blank only adds HfO₂ to HfO₂, which should shift nothing, yet its vacuum step lies 0.26 ± 0.05 V from that of the stack with no layer, for an unknown cause. So the zero of these shifts is unsure by about that much, and those from the blank were mostly more negative than the measured ones. This layer's mean shift is negative from the blank and positive from the stack with no layer, so the calculation doesn't show which way it moves a threshold.", "threshold_shift_of_all_cells_V": {"mean": -0.212, "standard_error": 0.063, "cells": 127, "mean_from_the_stack_with_no_layer": 0.057}, "r2SCAN": {"vacuum_step_hafnia_less_silica_eV": -0.762, "slab_gap_eV": 3.116, "highest_filled_state_shares": {"Si": 0.0, "O": 0.95, "Hf": 0.04, "Ti": 0.0, "Ho": 0.0}, "lowest_empty_state_shares": {"Si": 0.0, "O": 0.2, "Hf": 0.02, "Ti": 0.77, "Ho": 0.01}, "threshold_shift_V": -0.486, "largest_force_left_eV_per_angstrom": 0.09, "dopants": {"Ho": {"effective_coordination_number": 5.96, "oxygen_bond_angstrom": 2.254, "share_of_its_oxygens_on_Si": 0.27, "share_of_its_oxygens_on_Hf": 0.45}, "Ti": {"effective_coordination_number": 4.16, "oxygen_bond_angstrom": 1.862, "share_of_its_oxygens_on_Si": 0.41, "share_of_its_oxygens_on_Hf": 0.41}}, "Si_O_Si_bridges": 43, "oxygens_on_one_Si": 10, "O_O_bonds": 0}, "structure_from_the_learned_potentials": {"cell_angstrom": [10.5, 10.5, 29.0], "elements": "Si O O O O O O Si O Si O O Si O Si Si O O O O O O O Si O Si Si Si O Si O O Si O Si O O O Si Si O O O O O O Si Si O O O O O O Si Si O O O O O Si Si O O O O Si O Si O Si Hf O O Hf O O Hf Hf Hf O O Hf O O Hf O O O O O O Hf Hf O O Hf O O O O O O O O Hf O O Hf O O Hf Hf O O Hf O O O O O O Hf O Hf O O O Hf O O O Hf Hf Hf Hf O O O O O Hf Hf O Ti O Ti O O Ho O O O O O Ti Ti Ho Ti O Ti O O O O O", "tags": "11101010101011101001100101010110001111101001011000011100110100110100000121111222111222112121221211121112111222122122121122212111121221212121222211111111111111111111111", "positions_angstrom": [[8.395, 5.438, 11.884], [2.65, 7.754, 12.027], [1.077, 5.179, 13.381], [4.388, 4.452, 6.167], [1.823, 5.626, 10.794], [7.135, 4.186, 6.1], [0.721, 0.718, 11.316], [8.097, 5.47, 6.476], [7.09, 1.032, 12.514], [2.338, 1.19, 5.912], [6.196, 1.351, 9.956], [5.652, 2.505, 7.545], [5.429, 7.368, 9.759], [6.91, 6.669, 9.832], [10.286, 4.374, 14.093], [0.326, 8.301, 8.537], [4.606, 0.443, 12.112], [5.387, 7.601, 8.145], [7.51, 8.94, 7.078], [1.667, 0.061, 13.668], [3.316, 2.329, 13.78], [2.685, 3.723, 7.88], [7.8, 0.941, 7.669], [1.419, 2.033, 10.747], [9.202, 10.196, 5.523], [5.806, 1.429, 11.575], [0.176, 9.542, 5.854], [1.962, 4.691, 12.096], [9.549, 5.746, 5.775], [0.454, 10.277, 12.607], [9.524, 6.508, 11.374], [5.148, 8.707, 5.883], [6.307, 1.23, 8.316], [0.181, 9.492, 7.468], [2.493, 7.144, 10.571], [7.214, 6.399, 12.516], [9.586, 8.431, 9.566], [3.954, 6.766, 9.947], [7.346, 5.248, 9.209], [5.132, 10.328, 6.139], [9.07, 4.446, 12.974], [1.743, 5.409, 5.939], [5.978, 4.854, 8.381], [1.463, 3.186, 11.848], [0.517, 6.892, 7.746], [2.945, 1.841, 10.032], [4.403, 3.452, 13.261], [0.481, 6.482, 6.172], [0.49, 7.967, 5.387], [2.345, 2.781, 5.454], [3.814, 0.568, 5.594], [5.649, 8.25, 11.16], [1.641, 8.13, 9.552], [7.892, 4.537, 10.585], [2.765, 4.144, 6.309], [6.256, 7.944, 6.814], [3.493, 4.744, 12.728], [3.907, 9.079, 14.299], [8.501, 5.274, 8.051], [5.311, 2.94, 12.007], [6.557, 0.323, 5.477], [7.849, 10.387, 6.407], [6.816, 7.977, 12.274], [0.174, 8.804, 12.035], [1.267, 0.123, 5.282], [0.787, 2.558, 9.352], [5.297, 0.058, 7.765], [2.272, 2.344, 8.625], [1.971, 1.234, 7.495], [5.749, 4.013, 6.991], [7.004, 6.656, 6.196], [9.514, 8.109, 11.15], [9.914, 2.233, 23.283], [1.768, 0.45, 20.067], [7.072, 3.933, 20.081], [0.342, 5.843, 19.568], [1.824, 2.217, 18.288], [3.516, 3.982, 23.709], [2.073, 7.481, 22.188], [4.664, 5.73, 23.276], [3.094, 3.847, 18.412], [3.84, 7.299, 16.262], [4.571, 7.583, 19.694], [9.912, 5.733, 23.291], [5.914, 5.731, 21.691], [5.956, 0.48, 23.657], [0.3, 2.146, 19.536], [1.809, 4.235, 19.948], [8.764, 7.484, 23.718], [7.712, 0.408, 15.489], [8.767, 0.489, 23.717], [4.341, 2.09, 17.728], [8.765, 3.981, 23.713], [4.662, 9.228, 23.281], [0.484, 9.182, 19.626], [0.663, 9.226, 21.706], [9.8, 0.302, 19.167], [8.321, 3.939, 18.49], [6.748, 5.38, 17.947], [0.707, 3.984, 23.656], [7.026, 7.381, 19.893], [1.41, 6.198, 17.818], [9.789, 3.971, 19.899], [3.191, 9.229, 21.894], [9.318, 5.66, 18.04], [9.558, 2.457, 17.891], [3.167, 7.621, 18.187], [8.443, 2.234, 21.894], [0.707, 0.483, 23.656], [7.329, 7.483, 22.184], [4.385, 9.382, 17.922], [3.515, 7.481, 23.708], [9.914, 9.232, 23.293], [5.579, 5.728, 19.636], [8.442, 9.235, 21.907], [3.188, 5.731, 21.892], [8.48, 0.652, 17.492], [0.67, 2.232, 21.7], [4.484, 0.522, 19.783], [6.995, 0.512, 20.13], [0.662, 5.736, 21.704], [3.194, 2.23, 21.899], [5.956, 3.988, 23.656], [5.784, 2.103, 19.561], [3.516, 0.479, 23.712], [5.812, 9.328, 19.51], [10.21, 0.485, 16.303], [7.421, 9.432, 18.144], [7.105, 2.186, 17.981], [7.33, 0.484, 22.189], [1.798, 7.454, 20.05], [8.441, 5.734, 21.903], [5.955, 7.477, 23.652], [8.004, 7.382, 17.978], [7.327, 3.984, 22.184], [3.026, 0.442, 18.344], [4.662, 2.231, 23.288], [9.721, 7.652, 19.502], [5.916, 2.237, 21.706], [4.585, 3.795, 19.76], [0.706, 7.483, 23.666], [5.916, 9.227, 21.699], [2.078, 3.981, 22.183], [2.079, 0.48, 22.185], [1.146, 7.398, 15.24], [3.953, 2.304, 15.787], [8.154, 8.769, 11.746], [0.119, 6.626, 16.389], [9.43, 7.949, 16.729], [4.944, 0.88, 15.022], [2.842, 7.101, 14.016], [6.664, 8.836, 13.7], [4.068, 5.674, 18.227], [9.7, 0.228, 13.556], [5.143, 6.698, 14.301], [9.896, 5.2, 15.402], [7.826, 10.475, 13.81], [3.777, 0.306, 13.747], [5.172, 5.433, 16.194], [5.375, 8.178, 15.229], [0.194, 2.844, 14.513], [0.741, 1.176, 15.115], [1.81, 9.245, 18.088], [6.536, 7.476, 16.468], [3.328, 4.017, 16.36], [2.451, 1.164, 16.004], [5.199, 3.725, 14.656]]}, "structure_after_r2SCAN": {"cell_angstrom": [10.5, 10.5, 29.0], "elements": "Si O O O O O O Si O Si O O Si O Si Si O O O O O O O Si O Si Si Si O Si O O Si O Si O O O Si Si O O O O O O Si Si O O O O O O Si Si O O O O O Si Si O O O O Si O Si O Si Hf O O Hf O O Hf Hf Hf O O Hf O O Hf O O O O O O Hf Hf O O Hf O O O O O O O O Hf O O Hf O O Hf Hf O O Hf O O O O O O Hf O Hf O O O Hf O O O Hf Hf Hf Hf O O O O O Hf Hf O Ti O Ti O O Ho O O O O O Ti Ti Ho Ti O Ti O O O O O", "tags": "11101010101011101001100101010110001111101001011000011100110100110100000121111222111222112121221211121112111222122122121122212111121221212121222211111111111111111111111", "positions_angstrom": [[8.313, 5.5, 11.848], [2.658, 7.922, 11.873], [1.014, 5.317, 13.278], [4.388, 4.452, 6.167], [1.667, 5.8, 10.674], [7.135, 4.186, 6.1], [0.434, 0.864, 11.188], [8.097, 5.47, 6.476], [7.06, 1.175, 12.418], [2.338, 1.19, 5.912], [6.208, 1.391, 9.919], [5.652, 2.505, 7.545], [5.4, 7.359, 9.738], [6.893, 6.68, 9.817], [10.21, 4.512, 13.982], [0.326, 8.301, 8.537], [4.571, 0.541, 11.974], [5.387, 7.601, 8.145], [7.51, 8.94, 7.078], [1.552, 0.267, 13.467], [3.174, 2.492, 13.506], [2.685, 3.723, 7.88], [7.8, 0.941, 7.669], [1.211, 2.152, 10.66], [9.202, 10.196, 5.523], [5.768, 1.533, 11.496], [0.176, 9.542, 5.854], [1.822, 4.818, 11.936], [9.549, 5.746, 5.775], [0.322, 10.402, 12.484], [9.461, 6.565, 11.388], [5.148, 8.707, 5.883], [6.307, 1.23, 8.316], [0.181, 9.492, 7.468], [2.486, 7.234, 10.469], [7.137, 6.465, 12.491], [9.568, 8.411, 9.538], [3.931, 6.727, 9.897], [7.337, 5.26, 9.195], [5.132, 10.328, 6.139], [8.984, 4.483, 12.9], [1.743, 5.409, 5.939], [5.978, 4.854, 8.381], [1.204, 3.356, 11.706], [0.517, 6.892, 7.746], [2.802, 1.895, 10.098], [4.291, 3.599, 13.017], [0.481, 6.482, 6.172], [0.49, 7.967, 5.387], [2.345, 2.781, 5.454], [3.814, 0.568, 5.594], [5.6, 8.297, 11.081], [1.686, 8.246, 9.449], [7.856, 4.559, 10.571], [2.765, 4.144, 6.309], [6.256, 7.944, 6.814], [3.389, 4.845, 12.429], [3.633, 9.276, 14.118], [8.501, 5.274, 8.051], [5.271, 3.058, 11.837], [6.557, 0.323, 5.477], [7.849, 10.387, 6.407], [6.731, 8.038, 12.225], [0.124, 8.898, 11.955], [1.267, 0.123, 5.282], [0.723, 2.626, 9.202], [5.297, 0.058, 7.765], [2.272, 2.344, 8.625], [1.971, 1.234, 7.495], [5.749, 4.013, 6.991], [7.004, 6.656, 6.196], [9.456, 8.154, 11.126], [9.562, 2.516, 22.916], [1.459, 0.728, 19.693], [6.733, 4.22, 19.723], [0.007, 6.128, 19.217], [1.524, 2.49, 17.917], [3.164, 4.265, 23.343], [1.722, 7.764, 21.821], [4.312, 6.013, 22.909], [2.782, 4.117, 18.063], [3.511, 7.464, 15.943], [4.252, 7.848, 19.349], [9.56, 6.015, 22.925], [5.562, 6.014, 21.324], [5.604, 0.763, 23.291], [0.012, 2.462, 19.186], [1.457, 4.493, 19.566], [8.412, 7.766, 23.352], [7.514, 0.625, 15.294], [8.416, 0.772, 23.351], [4.074, 2.383, 17.425], [8.413, 4.264, 23.347], [4.311, 9.511, 22.915], [0.178, 9.481, 19.274], [0.312, 9.509, 21.34], [9.483, 0.602, 18.904], [8.012, 4.218, 18.155], [6.432, 5.603, 17.592], [0.355, 4.267, 23.29], [6.705, 7.633, 19.55], [1.102, 6.495, 17.474], [9.454, 4.266, 19.57], [2.84, 9.512, 21.527], [9.005, 5.953, 17.719], [9.264, 2.747, 17.57], [2.851, 7.879, 17.86], [8.091, 2.516, 21.528], [0.356, 0.765, 23.29], [6.977, 7.766, 21.818], [4.075, 9.622, 17.542], [3.164, 7.763, 23.342], [9.563, 9.515, 22.927], [5.263, 5.98, 19.282], [8.09, 9.518, 21.54], [2.836, 6.014, 21.526], [8.179, 0.935, 17.275], [0.318, 2.514, 21.334], [4.17, 0.777, 19.402], [6.678, 0.801, 19.75], [0.31, 6.018, 21.338], [2.843, 2.512, 21.533], [5.605, 4.27, 23.29], [5.456, 2.38, 19.21], [3.164, 0.762, 23.346], [5.479, 9.596, 19.145], [10.008, 0.692, 16.168], [7.124, 9.691, 17.84], [6.802, 2.475, 17.645], [6.978, 0.766, 21.823], [1.476, 7.735, 19.689], [8.089, 6.017, 21.537], [5.604, 7.76, 23.286], [7.707, 7.658, 17.672], [6.975, 4.267, 21.818], [2.708, 0.692, 17.961], [4.311, 2.514, 22.922], [9.411, 7.96, 19.13], [5.565, 2.52, 21.339], [4.238, 4.066, 19.435], [0.354, 7.766, 23.299], [5.565, 9.51, 21.333], [1.726, 4.263, 21.817], [1.727, 0.762, 21.819], [0.81, 7.774, 14.899], [3.768, 2.538, 15.526], [8.091, 8.814, 11.708], [-0.171, 6.964, 16.072], [9.06, 8.228, 16.336], [4.778, 1.078, 14.814], [2.564, 7.288, 13.85], [6.52, 8.964, 13.584], [3.756, 5.931, 17.887], [9.597, 0.318, 13.482], [4.88, 6.907, 14.027], [9.751, 5.412, 15.213], [7.719, 10.567, 13.685], [3.629, 0.497, 13.546], [4.91, 5.664, 15.898], [5.08, 8.391, 14.98], [0.111, 3.006, 14.428], [0.556, 1.303, 14.963], [1.494, 9.506, 17.723], [6.175, 7.724, 16.26], [3.071, 4.248, 16.001], [2.3, 1.315, 15.773], [5.034, 3.91, 14.428]]}, "notes_on_the_results": {"known_limit": "Where our DFT code holds a lanthanide's 4f shell in the core, it uses pslibrary's PAW files with an added f projector. That projector was set by agreement with VASP, so a repeat in VASP isn't wholly independent. "}, "run_times": ["melt and quench of 2 cells with the learned potential PET-MAD, 64 runs (167 atoms): 1,998 to 6,622 s each on 4 vCPUs (AMD EPYC, Intel Xeon).", "r²SCAN relaxation in our DFT code, 128 runs (167 atoms): 124 to 1,223 s each on 16 vCPUs (AMD EPYC, Intel Xeon).", "HSE06 single point in our DFT code, 4 runs (167 atoms): 518 to 1,206 s each on 16 vCPUs (AMD EPYC, Intel Xeon)."]}